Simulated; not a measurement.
{"formula": "HgCl", "space_group": "I4/mmm", "property": "orbital make-up of the electronic states", "method": {"name": "r²SCAN+rVV10, with Löwdin's projections of the states", "program": "our DFT code", "known_error": "In our tests on 61 crystals, our DFT code and VASP agreed within 0.05 eV on a centre and 1 point on a share nine times in ten, but another choice of orbitals often changes a share by 10 to 60% of itself, and typically moves a centre by 0.1 eV, or by 0.3 for an early metal's d and 0.7 for a metal's p."}, "notes": ["Our DFT code projects the states on free atoms' orbitals, made orthogonal by Löwdin's method, and our own script averages over energy, so counts and shares are approximate.", "A shell's centre is the mean energy of the middle 80% of its filled states, over all its element's atoms, and its marks are the means around their 10% and 90% points. Its count includes its share of the bonds, so a formally empty shell has one too.", "Energies are from the valence-band top, and states are counted down to −17 eV. A shell may have gaps between its marks, so its centre is a mean and needn't be a level. Weight in a distant band can pull a mark far out, and the centre too.", "The shares of the highest filled and the lowest empty state are means over any states that are degenerate with them. Those within 0.3 eV can differ, since a flatter band nearby can outweigh that state.", "These states are calculated without spin–orbit coupling, which would split Hg 5d.", "The remaining notes are on the crystal's structure and ground state.", "In a crystal of molecules, the gap in r²SCAN+rVV10 was typically 35 to 45% narrower than by G₀W₀ in our tests."], "caution": "Some of these results are doubtful; see the notes after them.", "structure": {"cell": {"a": 4.411, "c": 11.015}, "sites": [["Hg", "4e", 0, 0, 0.1161], ["Cl", "4e", 0, 0, 0.3389]], "relaxed_in": "r²SCAN+rVV10", "starting_structure": "a measured one from the Crystallography Open Database"}, "values": {"filled_shells": {"Hg 5d": {"electrons_per_atom": 9.9, "centre_eV": -5.32, "lower_mark_eV": -6.5, "upper_mark_eV": -4.3}, "Cl 3p": {"electrons_per_atom": 5.7, "centre_eV": -2.2, "lower_mark_eV": -4.7, "upper_mark_eV": -0.9}}, "shares_within_0.3_eV_of_the_valence_band_top_percent": {"Cl 3p": 53, "Hg 5d": 4, "the rest": 43}, "shares_within_0.3_eV_of_the_conduction_band_bottom_percent": {"Cl 3p": 23, "Hg 5d": 6, "the rest": 71}, "shares_of_the_highest_filled_state_percent": {"Cl 3p": 52, "Hg 5d": 4, "the rest": 44}, "shares_of_the_lowest_empty_state_percent": {"Cl 3p": 22, "Hg 5d": 6, "the rest": 71}}, "ground_state": {"method": "r²SCAN+rVV10", "program": "our DFT code", "energy_above_hull_meV_per_atom": 0, "magnetic_order": "none"}, "notes_on_the_results": {"notes": ["The rest of the states lies in shells that aren't named, such as most elements' outer s, or in no orbital, as between the atoms. At the valence-band top and conduction-band bottom it is so large that the named shells are a poor description. Most metals' empty p shells aren't projected on, so their neighbours' counts and shares take in part of that weight."]}, "run_times": {"this_property": ["Our DFT code, r²SCAN+rVV10 single point with density of states (4 atoms, 6×6×6 k-mesh, 14×14×14 k-mesh for the density of states): 21 s on 4 vCPUs (AMD EPYC)."]}}